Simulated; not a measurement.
{"formula": "Sr2AmTaO6", "space_group": "P2_1/c", "property": "effective masses", "method": {"name": "r²SCAN without spin–orbit coupling or phonons, as the bare bands' conductivity masses, averaged over each edge's carriers at 300 K", "program": "The DFT code and BoltzTraP2 26.3.1"}, "notes": ["A carrier's mass is the harmonic mean over directions.", "The distance to the next band is the least at one k-point, among the states within 0.1 eV of the edge.", "A density-of-states mass is that of one band with both spins which would hold as many carriers.", "The moments are held in their order, which a real crystal may have lost at 300 K. Another order, even of nearly the same energy, can halve or double a heavy mass.", "In reality an actinide's 5f bands are much changed by spin–orbit coupling and by correlation, which are left out, so the figures for any edge that is made of them are only a rough guide.", "Coordinates of k are in the reciprocal axes of the conventional cell.", "The remaining notes are on the crystal's structure and ground state.", "Rough estimates, from structures that learned potentials relaxed, put some other structures of this formula higher, and DFT didn't calculate them.", "Nearly all the compounds of Am from which the hull is built are copies of like elements' compounds, so a missing competing phase is likelier than usual.", "A partly filled 5f shell has several states in r²SCAN, and a calculation can end in one that is up to 0.1 eV per atom above the lowest, with another gap and another ranking of the magnetic orders. In our tests against measurement, r²SCAN bound trivalent americium too weakly, by about 0.8 eV for each Am atom, and tetravalent by 0.4. So it can make americium divalent where it really isn't.", "The ground state's moments on americium are the spins alone, without the orbital moments that spin–orbit coupling brings. In trivalent americium, the usual kind, the orbital moment cancels the spin, so americium may really have no moment.", "r²SCAN puts the filled 5f levels of americium too high and the empty ones too low, so the real gap may be much wider than r²SCAN's, as it was by 1.5 to 2 eV in our tests of three dioxides.", "The ground state's two gaps alone don't show whether spin–orbit coupling has inverted the bands.", "With spin–orbit coupling a gap in r²SCAN is usually too narrow, unless the bands are inverted, so it needn't be nearer the real one than the gap without.", "r²SCAN can choose the wrong magnetic order, or give one to a crystal that really has none."], "caution": "Some of these results are doubtful; see the notes after them.", "structure": {"cell": {"a": 5.879, "b": 5.986, "c": 10.159, "beta": 125.04}, "sites": [["Sr", "4e", 0.2593, 0.0419, 0.7485], ["Am", "2a", 0, 0, 0], ["Ta", "2d", 0.5, 0, 0.5], ["O", "4e", 0.1772, 0.0383, 0.2704], ["O", "4e", 0.2718, 0.6911, 0.0436], ["O", "4e", 0.3718, 0.2292, 0.0567]], "relaxed_in": "r²SCAN", "starting_structure": "a guess, made by putting other elements into another crystal's structure, with its cell estimated from like compounds, by learned potentials and a fit to DFT's volumes"}, "values": {"electron_mass_mₑ": 4.7, "electron_masses_by_direction_mₑ": {"at 12° from the normal to the ab plane": 3.8, "at 12° from a": 4.6, "along b": 6.1}, "electron_density_of_states_mass_mₑ": 2.9, "effective_density_of_conduction_states_at_300_K_per_cm3": 1.2e+20, "conduction_bottom_at": "zone-boundary point k = (0.5, 0, 0)", "distance_to_the_next_conduction_band_of_its_spin_eV": 0.0, "distance_to_the_conduction_bottom_of_the_other_spin_eV": 1.59, "hole_mass_mₑ": 6.0, "hole_masses_by_direction_mₑ": {"along b": 4.3, "at 4° from [10−1]": 6.6, "at 23° from the normal to the bc plane": 8.7}, "hole_density_of_states_mass_mₑ": 3.8, "effective_density_of_valence_states_at_300_K_per_cm3": 1.8e+20, "valence_top_at": "Γ", "distance_to_the_next_valence_band_of_its_spin_eV": 0.0, "distance_to_the_valence_top_of_the_other_spin_eV": 2.57}, "ground_state": {"method": "r²SCAN", "program": "dft", "energy_above_hull_meV_per_atom": 4, "magnetic_order": "ferromagnetic", "kind_of_order_is_decided_in_this_method": false}, "notes_on_the_results": {"notes": ["The gap of these bands, 0.51 eV, is well under HSE06's, 3.00, so their edges may be other states than the real ones, or have other shapes.", "The remaining notes are on the crystal's structure and ground state.", "The magnetic order is undecided, since the lowest states are too close to rank with confidence.", "The gap depends on the order: in r²SCAN and on the same k-points, another state, with opposed spins and no net moment, has a gap that is 0.07 eV wider."], "on_the_method": {"known_error": "We have no test on magnets or on bands as narrow as its electrons' and holes', whose masses depend strongly on the functional, and whose real carriers often hop as small polarons."}}, "run_times": {"this_property": ["r²SCAN single point with band energies, 5 runs (20 atoms, 140 k-points, spin-polarised): from 73 s (bands at 320 k-points) to 4.0 min (bands at 298 k-points) on 16 vCPUs, summing to 12 min.", "BoltzTraP2, band interpolation and Boltzmann transport (20 atoms, 6 bands, 434 irreducible k-points): 5 s on 4 vCPUs (AMD EPYC).", "Together these used 3.1 vCPU-hours."]}}